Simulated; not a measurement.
{"formula": "ZnTiSiO5", "space_group": "Cc", "property": "spin–orbit splittings at the band edges", "method": {"name": "r²SCAN with spin–orbit coupling", "program": "dft", "known_error": "In our tests on 11 semiconductors with no atom heavier than tellurium, r²SCAN's split-off energies were typically 5% under the measured ones (in Carrier and Wei, arXiv:cond-mat/0403409), while its gaps are usually too narrow, and its spin splittings have had only one test against measurement (Sakano et al., arXiv:1205.3005)."}, "notes": ["The bands, and so the gap, were made self-consistent with spin–orbit coupling, with no atom moved.", "Coordinates of k are in the reciprocal axes of the conventional cell.", "The remaining notes are on the crystal's structure and ground state.", "In a wide-gap oxide of Ti, V, Nb, Ta, Mo or W, the gap in r²SCAN is typically 0 to 15% below the measured edge of absorption, by our tests."], "values": {"r²SCAN_gap_without_the_coupling_eV": 3.46, "r²SCAN_gap_with_the_coupling_eV": 3.46, "valence_top_at": "zone-boundary point k = (0.5, 0.5, −0.5)", "conduction_bottom_at": "Γ", "valence_spin_splitting_meV": 0, "valence_spin_splitting_coefficient_α_eV_Å": "under 0.05", "conduction_spin_splitting_meV": 0, "conduction_spin_splitting_coefficient_α_eV_Å": "under 0.05"}, "structure": {"cell": {"a": 7.099, "b": 8.088, "c": 7.268, "beta": 115.95}, "sites": [["Zn", "4a", 0, 0.2072, 0], ["Ti", "4a", 0.1207, 0.4926, 0.3513], ["Si", "4a", 0.1398, 0.154, 0.6275], ["O", "4a", 0.0749, 0.2723, 0.773], ["O", "4a", 0.1373, 0.4114, 0.1265], ["O", "4a", 0.2091, 0.2741, 0.4873], ["O", "4a", 0.3397, 0.0425, 0.7721], ["O", "4a", 0.4517, 0.4715, 0.9916]], "relaxed_in": "r²SCAN", "starting_structure": "a calculated one from the Alexandria database"}, "ground_state": {"method": "r²SCAN", "program": "dft", "energy_above_hull_meV_per_atom": 52, "magnetic_order": "none"}, "notes_on_the_results": {"notes": ["Without the coupling, neither edge is a threefold level that lies clear of the other bands, so no split-off energy is given.", "Spins at the valence edge: the band's two branches lie within 1 meV of each other. Near the zone-boundary point k = (0.5, 0.5, −0.5) they have no splitting that is linear in k, or one with a coefficient under 0.05 eV Å. The fit gives about 0.024, which is too small to be resolved here.", "Spins at the conduction edge: the band's two branches lie within 1 meV of each other. Near Γ they have no splitting that is linear in k, or one with a coefficient under 0.05 eV Å. The fit gives about 0.024, which is too small to be resolved here."]}, "run_times": {"this_property": ["r²SCAN+SOC single point with band energies (16 atoms, 63 k-points, with a search for the band edges over many further k-points): 46 s on 16 vCPUs (AMD EPYC)."]}}